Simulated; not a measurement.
{"formula": "K2La2Ti3O10", "space_group": "I4/mmm", "property": "refractive index and optical absorption", "method": {"name": "r²SCAN by independent particles, moved to HSE06's gap, without excitons, local fields, phonons or spin–orbit coupling", "program": "dft", "known_error": "In our tests on 54 crystals with direct gaps over 1.2 eV, it missed the refractive index measured below the gap by 3% on average, while Abbe numbers were about a quarter too high, and absorption near the edge was often only half the measured."}, "notes": ["r²SCAN misplaces the f levels of La, so the transitions from or to them are unreliable.", "The onsets share the error of HSE06's gap. In our tests on 25 oxides of early transition metals to which it gave 2 to 4 eV, HSE06 missed the measured gap, mostly an edge of absorption, by 0.4 eV on average, and was usually too wide.", "The remaining notes are on the crystal's structure and ground state.", "The gap in r²SCAN is typically 20 to 30% too narrow, by our tests."], "values": {"refractive_index_at_long_wavelengths": 2.1, "electronic_permittivity": 4.4, "refractive_index_at_589_nm": 2.16, "refractive_index_at_589_nm_by_polarisation": {"across c": 2.14, "along c": 2.19}, "birefringence_at_long_wavelengths": 0.051, "birefringence_at_589_nm": 0.049, "abbe_number": 27, "onset_of_direct_absorption_at_1_per_μm_eV": 4.19, "onset_above_band_gap_eV": 0.61, "onset_of_direct_absorption_at_10_per_μm_eV": 4.76, "direct_absorption_at_589_nm_per_μm": 0, "efficiency_of_an_ideal_solar_cell_0.5_μm_thick_by_direct_absorption_percent": 0.1}, "structure": {"cell": {"a": 3.881, "c": 29.713}, "sites": [["K", "4e", 0, 0, 0.2922], ["La", "4e", 0, 0, 0.4282], ["Ti", "2a", 0, 0, 0], ["Ti", "4e", 0, 0, 0.1408], ["O", "4c", 0, 0.5, 0], ["O", "4e", 0, 0, 0.0645], ["O", "4e", 0, 0, 0.1995], ["O", "8g", 0, 0.5, 0.1275]], "relaxed_in": "r²SCAN", "starting_structure": "a calculated one from the Materials Project"}, "measured": ["The measured optical gap is 3.43 eV, at an unstated temperature, by diffuse reflectance, on a powder, taken here to be of the form with space group I4/mmm (Wang et al., “Tailoring the Photocatalytic Activity of Layered Perovskites by Opening the Interlayer Vacancy via Ion-exchange Reactions”).", "A measured optical gap includes the effect of vibrations, which usually narrow it, by as much as 1 eV in the widest gaps. The exciton's binding lowers it too, and only some calculations include that. It can lie above a calculated one where the gap is indirect or forbidden, or where it is read from a Tauc plot, which depends on the kind of transition that is assumed."], "ground_state": {"method": "r²SCAN", "program": "dft", "energy_above_hull_meV_per_atom": 0, "magnetic_order": "none"}, "notes_on_the_results": {"notes": ["Every transition is moved up by 1.09 eV, which makes the least direct gap 3.76 eV, as in HSE06. The band gap in HSE06 is 3.58 eV, and without phonons nothing is absorbed between the two.", "The transition across r²SCAN's least direct gap, at Γ, is weak: its Kane energy 2|p|²/m is 0.19 eV, as a mean over polarisations (0.28 across c and 0.00 along c). That is summed over the 3 transitions within about 0.03 eV of the lowest. The first transition at that point whose mean Kane energy is 1 eV or more lies 0.61 eV higher.", "Direct absorption that is under 1 per μm, but can still matter in a thick piece, begins at the least direct gap of 3.76 eV.", "Some polarisation reaches 1 per μm at 4.17 eV, and at 4.78 eV all of them do, a spread of 0.61 eV. By axis, it is first reached at 4.17 eV across c and 4.78 eV along c. In between, the strongest absorption falls back to 1.8 per μm, at 4.32 eV.", "Up to 11 eV, the mean ε₂, smoothed, has peaks of 6.2 at 6.4 eV, 5.1 at 7.9 eV and 5.4 at 9.7 eV."]}, "run_times": {"this_property": ["HSE06 single point with band energies (17 atoms, 49 k-points, bands at 5 k-points): 21 s on 16 vCPUs (AMD EPYC).", "r²SCAN single point with independent-particle optics, 2 runs (17 atoms, 81 k-points): 44 s (1 k-point for the optics, 66 empty bands) and 5.8 min (89 empty bands) on 4 vCPUs.", "Together these used 32 vCPU-minutes."]}}